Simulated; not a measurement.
{"formula": "Bi3O4Cl", "space_group": "C2/c", "property": "band gap", "method": {"name": "HSE06, without phonons or spin–orbit coupling, but for the values that name the coupling", "program": "dft", "known_error": "In our tests on 56 compounds of Tl, Pb or Bi, HSE06 without spin–orbit coupling missed the measured gap by 0.5 eV on average, and was usually too wide."}, "notes": ["The change that spin–orbit coupling makes to the gap is from HSE06 made self-consistent with it.", "In our tests on 16 gaps under 4 eV, HSE06 with the coupling was 0.2 eV narrower than measured on average, and it can be 1 eV narrower in an ionic crystal.", "Coordinates of k are in the reciprocal axes of the conventional cell."], "values": {"band_gap_eV": 3.61, "gap_type": "indirect, but nearly direct", "valence_top_at": "zone-boundary point k = (0.5, 0.5, 0)", "conduction_bottom_at": "zone-boundary point k = (1, 0, 0)", "least_direct_gap_eV": 3.63, "least_direct_gap_at": "zone-boundary point k = (1, 0, 0)", "band_gap_with_spin_orbit_eV": 3.36, "gap_type_with_spin_orbit": "direct, or nearly so", "least_direct_gap_with_spin_orbit_eV": 3.36}, "measured": ["The measured optical gap is 2.79 eV, at an unstated temperature, on a powder, taken here to be of the form with space group C2/c (Lin et al., Journal of Physical Chemistry B, 2006).", "A measured optical gap includes the effect of vibrations, which usually narrow it, by as much as 1 eV in the widest gaps. The exciton's binding lowers it too, and only some calculations include that. It can lie above a calculated one where the gap is indirect or forbidden, or where it is read from a Tauc plot, which depends on the kind of transition that is assumed.", "Measured: band gap 2.79 eV (powder, indirect).", "Measured: optical gap 2.79 eV (powder, indirect)."], "structure": {"cell": {"a": 19.452, "b": 5.692, "c": 5.73, "beta": 105.69}, "sites": [["Bi", "4e", 0, 0.704, 0.25], ["Bi", "8f", 0.1455, 0.2051, 0.4365], ["O", "8f", 0.0648, 0.4312, 0.4829], ["O", "8f", 0.0927, 0.039, 0.1082], ["Cl", "4c", 0.25, 0.25, 0]], "relaxed_in": "r²SCAN", "starting_structure": "a measured one from the Crystallography Open Database"}, "ground_state": {"method": "r²SCAN", "program": "dft", "energy_above_hull_meV_per_atom": 2, "band_gap_eV": 3.0, "band_gap_with_spin_orbit_eV": 2.75, "magnetic_order": "none"}, "run_times": {"this_property": ["HSE06 single point with band energies, 2 runs (16 atoms): 14 s (15 k-points, bands at 3 k-points) and 16 s (20 k-points, bands at 5 k-points) on 16 vCPUs (AMD EPYC).", "HSE06+SOC single point with band energies (16 atoms, 15 k-points, bands at 3 k-points): 81 s on 16 vCPUs (AMD EPYC).", "Together these used 30 vCPU-minutes."]}}